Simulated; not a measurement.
{"material": "amorphous SiO₂/largely crystalline HfO₂ with an oxide layer of 75% Pm and 25% Lu", "family": "dipole layers between amorphous silica and largely crystalline hafnia", "design": {"dopant": "Pm", "codopant": "Lu", "share": 25}, "added_cations_1e14_per_cm2": {"Lu": 1.81, "Pm": 5.44}, "method": "Learned potentials made this structure. NEP89 quenched the two films, and PET-MAD relaxed them, and then, with every mass set to 25 u, melted the middle of the stack at 5000 K, held it at 3200 K for 4.5 ps, cooled it to 1400 K in 9 ps and then to 100 K, and relaxed it. r²SCAN in our DFT code at 500 eV (PAW, Γ point, dipole correction) then relaxed it for up to 12 steps, towards 0.12 eV/Å. Atoms tagged 0 stayed where the potentials put them, and those tagged 2 moved as one body. The undoped stacks' and crystalline oxides' values were calculated beforehand in our DFT code, with the same PAW files. A threshold shift is the vacuum step of a blank, which is the same stack with a layer of HfO₂, less this stack's. The learned potential is poor for open 4f shells, so it melted La in place of Pm, and only the DFT relaxation tells the two apart. There Pm is trivalent, with its 4f electrons held in the core, so their levels are left out of the gap.", "check_against_measurements": "This method missed its check: for six elements, differences between mean shifts were 0.32 V off, where 0.25 was allowed and predicting no change gives 0.44. That supports a large change's direction, and not its size. The other quantities are unchecked. No measured shift was compared for Lu. No measured shift was compared for Pm.", "limits": "There is no silicon channel, gate metal or fixed charge, and the layer was put at the interface by hand. The potentials have no explicit long-range electrostatics. PET-MAD's energies favour large dipoles more than r²SCAN's do, so it probably exaggerates differences between layers. The slab's free faces can set its gap. The melt's height is fixed by an assumed volume for each oxide, which the added thickness mostly repeats.", "note": "This is one small glass. Its step scatters from glass to glass by 0.6 to 1.2 V, depending on the layer, so only the mean of many is a prediction. A state's shares are as our DFT code divides it among the atoms, and another division would give other shares.", "caution": "Some of these results are doubtful; see the notes after them.", "zero_of_the_shifts": "The blank only adds HfO₂ to HfO₂, which should shift nothing, yet its vacuum step lies 0.26 ± 0.05 V from that of the stack with no layer, for an unknown cause. So the zero of these shifts is unsure by about that much, and those from the blank were mostly more negative than the measured ones.", "threshold_shift_of_all_cells_V": {"mean": -0.465, "standard_error": 0.071, "cells": 128, "mean_from_the_stack_with_no_layer": -0.201}, "r2SCAN": {"vacuum_step_hafnia_less_silica_eV": -0.824, "slab_gap_eV": 4.018, "highest_filled_state_shares": {"O": 0.95, "Si": 0.0, "Hf": 0.05, "Pm": 0.0, "Lu": 0.0}, "lowest_empty_state_shares": {"O": 0.6, "Si": 0.05, "Hf": 0.17, "Pm": 0.13, "Lu": 0.05}, "threshold_shift_V": -0.267, "largest_force_left_eV_per_angstrom": 0.35, "dopants": {"Lu": {"effective_coordination_number": 5.91, "oxygen_bond_angstrom": 2.239, "share_of_its_oxygens_on_Si": 0.62, "share_of_its_oxygens_on_Hf": 0.38}, "Pm": {"effective_coordination_number": 5.35, "oxygen_bond_angstrom": 2.375, "share_of_its_oxygens_on_Si": 0.44, "share_of_its_oxygens_on_Hf": 0.52}}, "Si_O_Si_bridges": 41, "oxygens_on_one_Si": 14, "O_O_bonds": 0}, "structure_from_the_learned_potentials": {"cell_angstrom": [10.5, 10.5, 30.0], "elements": "O O O Si O O Si Si O O O O O O Si O O Si Si O O O Si O O Si Si Si Si O O O Si Si O O O O O O O O O Si O Si O O O O O O Si Si Si O Si O Si O Si O O Si O Si Si O O O O O O O Hf Hf O O O Hf O O O Hf O Hf Hf O O O O Hf O Hf O O Hf O Hf O Hf O O Hf O Hf O O O O O O Hf O O O O Hf Hf Hf O O O O O Hf O Hf O O O Hf Hf Hf O O Hf O Hf O O O O O O O O Pm Pm O Pm O Pm Pm O O Pm O Lu O O Lu O O", "tags": "01010100010011000111100111110000001010000111001100110011100000001111001121211112211112222111111121111222212212222111221122211112121121122122112111111111111111111111", "positions_angstrom": [[1.491, 1.993, 9.076], [2.021, 1.995, 16.36], [9.067, 2.102, 5.57], [5.199, 7.988, 12.183], [9.126, 8.83, 7.728], [9.834, 2.707, 16.123], [10.117, 4.784, 8.452], [3.852, 3.66, 6.739], [1.049, 8.034, 7.795], [4.907, 8.47, 10.62], [8.272, 7.332, 5.728], [5.706, 0.946, 8.297], [7.545, 2.14, 10.005], [0.29, 10.256, 8.767], [5.2, 6.271, 7.354], [8.322, 10.027, 5.533], [3.523, 3.583, 8.299], [0.782, 0.765, 9.88], [0.585, 2.575, 17.158], [0.415, 4.675, 12.549], [8.762, 8.395, 14.002], [2.605, 4.09, 5.827], [10.39, 8.672, 8.73], [3.654, 2.386, 10.733], [8.997, 6.378, 12.173], [7.343, 2.845, 12.806], [8.42, 1.114, 10.968], [9.558, 4.92, 11.687], [1.323, 4.971, 6.202], [8.034, 4.657, 5.924], [4.728, 7.453, 6.348], [4.507, 6.543, 8.801], [7.152, 0.854, 9.048], [3.943, 8.838, 6.644], [2.506, 7.604, 10.237], [4.949, 4.838, 6.65], [9.887, 4.844, 10.068], [9.481, 3.463, 7.748], [6.614, 1.457, 5.852], [8.233, 0.871, 7.829], [0.058, 4.29, 5.462], [7.728, 10.298, 10.198], [8.047, 0.348, 15.743], [3.926, 7.901, 9.459], [1.112, 4.947, 7.83], [1.286, 8.006, 6.182], [10.033, 1.22, 10.847], [2.191, 4.484, 10.37], [4.82, 10.1, 6.217], [6.773, 6.34, 7.615], [8.329, 3.879, 12.025], [10.464, 8.154, 10.251], [9.26, 3.594, 6.131], [5.319, 1.043, 6.707], [2.677, 3.17, 9.623], [4.754, 9.148, 13.234], [4.081, 2.716, 12.278], [9.29, 6.03, 7.813], [9.034, 8.709, 6.103], [0.013, 8.662, 5.454], [8.076, 6.075, 6.731], [2.578, 8.879, 5.794], [1.52, 6.485, 5.705], [8.101, 0.973, 6.206], [6.774, 7.681, 12.427], [1.377, 8.559, 10.981], [8.052, 7.113, 13.274], [1.52, 8.079, 12.485], [3.565, 8.89, 8.223], [4.25, 2.17, 6.311], [1.139, 4.061, 17.49], [7.923, 1.339, 12.488], [6.886, 5.399, 23.84], [7.41, 3.129, 14.374], [4.174, 5.636, 23.94], [7.057, 9.197, 19.486], [3.418, 4.101, 12.85], [8.24, 7.56, 19.53], [0.33, 1.41, 18.265], [4.29, 1.734, 23.979], [8.198, 0.285, 23.982], [4.488, 8.053, 19.693], [7.613, 4.052, 20.749], [10.204, 8.565, 19.095], [9.656, 8.475, 17.104], [6.955, 7.327, 23.153], [1.392, 3.592, 22.37], [5.252, 7.349, 24.372], [10.472, 3.517, 23.959], [2.364, 3.884, 20.629], [2.187, 6.019, 14.557], [1.371, 4.946, 19.339], [0.896, 9.653, 20.317], [2.904, 9.367, 19.868], [8.294, 1.395, 21.54], [3.053, 5.701, 18.491], [9.548, 9.107, 23.775], [5.174, 6.988, 15.828], [6.528, 3.892, 18.904], [8.215, 5.075, 18.403], [9.333, 1.806, 19.812], [8.014, 8.085, 24.546], [8.301, 6.209, 22.008], [9.164, 5.136, 23.533], [5.681, 1.983, 22.546], [4.508, 1.621, 20.026], [2.704, 2.143, 22.897], [4.884, 5.423, 22.125], [2.882, 0.851, 20.743], [2.32, 5.049, 23.376], [2.969, 0.026, 24.139], [8.473, 9.04, 22.064], [6.376, 3.905, 22.391], [0.742, 10.197, 15.182], [3.186, 9.248, 21.883], [3.609, 0.284, 18.423], [10.247, 6.796, 24.019], [4.163, 8.963, 23.609], [4.123, 2.425, 16.573], [9.442, 9.515, 15.466], [4.621, 3.684, 24.454], [5.482, 0.044, 24.099], [8.009, 3.323, 23.438], [5.984, 0.271, 20.354], [0.083, 6.548, 19.392], [8.953, 5.541, 20.198], [3.805, 4.064, 15.631], [9.375, 1.828, 23.316], [4.72, 2.775, 18.356], [0.196, 0.379, 23.926], [2.293, 6.641, 20.853], [7.706, 2.349, 16.235], [6.818, 0.143, 22.473], [4.172, 6.165, 20.125], [5.274, 3.42, 20.561], [2.867, 7.377, 23.835], [1.677, 0.247, 22.406], [1.749, 8.581, 18.183], [1.284, 6.854, 22.628], [5.789, 8.798, 22.206], [8.796, 10.173, 19.305], [0.04, 5.198, 21.886], [0.826, 8.823, 22.742], [5.76, 5.751, 18.92], [7.538, 6.164, 14.484], [1.658, 10.206, 10.899], [3.54, 1.585, 13.302], [2.555, 10.02, 13.567], [7.251, 6.596, 17.098], [10.119, 3.73, 19.748], [5.727, 9.597, 15.515], [6.519, 3.935, 16.752], [1.576, 3.957, 14.544], [5.37, 5.163, 14.272], [7.887, 2.245, 18.419], [6.583, 8.912, 17.64], [3.015, 6.953, 16.511], [4.392, 6.604, 12.452], [2.365, 5.83, 11.989], [5.656, 1.405, 15.929], [0.293, 1.839, 21.724], [1.947, 10.368, 17.052], [5.738, 3.017, 12.416], [3.384, 9.5, 15.747]]}, "structure_after_r2SCAN": {"cell_angstrom": [10.5, 10.5, 30.0], "elements": "O O O Si O O Si Si O O O O O O Si O O Si Si O O O Si O O Si Si Si Si O O O Si Si O O O O O O O O O Si O Si O O O O O O Si Si Si O Si O Si O Si O O Si O Si Si O O O O O O O Hf Hf O O O Hf O O O Hf O Hf Hf O O O O Hf O Hf O O Hf O Hf O Hf O O Hf O Hf O O O O O O Hf O O O O Hf Hf Hf O O O O O Hf O Hf O O O Hf Hf Hf O O Hf O Hf O O O O O O O O Pm Pm O Pm O Pm Pm O O Pm O Lu O O Lu O O", "tags": "01010100010011000111100111110000001010000111001100110011100000001111001121211112211112222111111121111222212212222111221122211112121121122122112111111111111111111111", "positions_angstrom": [[1.491, 1.993, 9.076], [2.054, 1.858, 16.029], [9.067, 2.102, 5.57], [5.219, 7.974, 12.085], [9.126, 8.83, 7.728], [9.766, 2.29, 15.725], [10.117, 4.784, 8.452], [3.852, 3.66, 6.739], [1.049, 8.034, 7.795], [4.907, 8.492, 10.554], [8.272, 7.332, 5.728], [5.706, 0.946, 8.297], [7.555, 2.125, 9.999], [0.294, 10.255, 8.762], [5.2, 6.271, 7.354], [8.322, 10.027, 5.533], [3.523, 3.583, 8.299], [0.788, 0.767, 9.874], [0.528, 2.296, 16.745], [0.39, 4.522, 12.521], [8.856, 8.376, 13.616], [2.605, 4.09, 5.827], [10.39, 8.672, 8.73], [3.618, 2.351, 10.7], [9.007, 6.272, 12.055], [7.309, 2.81, 12.721], [8.419, 1.076, 10.958], [9.559, 4.805, 11.646], [1.323, 4.971, 6.202], [8.034, 4.657, 5.924], [4.728, 7.453, 6.348], [4.507, 6.543, 8.801], [7.152, 0.854, 9.048], [3.943, 8.838, 6.644], [2.494, 7.601, 10.219], [4.949, 4.838, 6.65], [9.909, 4.784, 10.045], [9.481, 3.463, 7.748], [6.614, 1.457, 5.852], [8.233, 0.871, 7.829], [0.058, 4.29, 5.462], [7.726, 10.276, 10.171], [7.971, 0.035, 15.507], [3.907, 7.892, 9.442], [1.112, 4.947, 7.83], [1.286, 8.006, 6.182], [10.032, 1.197, 10.849], [2.168, 4.49, 10.351], [4.82, 10.1, 6.217], [6.773, 6.34, 7.615], [8.296, 3.804, 11.906], [10.474, 8.169, 10.256], [9.26, 3.594, 6.131], [5.319, 1.043, 6.707], [2.655, 3.177, 9.613], [4.806, 9.138, 13.127], [4.042, 2.703, 12.233], [9.29, 6.03, 7.813], [9.034, 8.709, 6.103], [0.013, 8.662, 5.454], [8.076, 6.075, 6.731], [2.578, 8.879, 5.794], [1.52, 6.485, 5.705], [8.101, 0.973, 6.206], [6.781, 7.594, 12.236], [1.391, 8.582, 10.969], [8.062, 7.066, 13.098], [1.569, 8.136, 12.473], [3.565, 8.89, 8.223], [4.25, 2.17, 6.311], [0.902, 3.855, 17.006], [7.887, 1.292, 12.463], [6.662, 5.027, 23.442], [7.403, 3.163, 14.262], [3.95, 5.264, 23.542], [7.07, 8.926, 19.21], [3.429, 4.12, 12.753], [8.11, 7.203, 19.119], [0.325, 1.164, 17.903], [4.067, 1.362, 23.581], [7.974, -0.087, 23.584], [4.249, 7.597, 19.312], [7.427, 3.682, 20.357], [10.129, 8.184, 18.637], [9.415, 8.06, 16.683], [6.732, 6.955, 22.755], [1.168, 3.22, 21.972], [5.028, 6.977, 23.974], [10.248, 3.144, 23.561], [2.143, 3.512, 20.22], [2.062, 6.005, 14.367], [1.199, 4.621, 18.926], [0.744, 9.25, 19.922], [2.757, 8.937, 19.539], [8.109, 1.025, 21.132], [2.882, 5.343, 18.072], [9.324, 8.735, 23.377], [5.146, 6.848, 15.597], [6.315, 3.536, 18.537], [8.01, 4.699, 17.982], [9.228, 1.481, 19.444], [7.79, 7.713, 24.148], [8.077, 5.837, 21.61], [8.94, 4.764, 23.135], [5.457, 1.611, 22.148], [4.338, 1.214, 19.678], [2.481, 1.771, 22.499], [4.66, 5.051, 21.727], [2.736, 0.446, 20.432], [2.096, 4.677, 22.978], [2.745, -0.347, 23.741], [8.249, 8.668, 21.666], [6.152, 3.533, 21.993], [0.776, 9.999, 14.972], [2.946, 8.82, 21.52], [3.592, -0.202, 18.223], [10.023, 6.424, 23.621], [3.94, 8.591, 23.211], [4.295, 2.42, 16.085], [9.463, 9.315, 15.19], [4.397, 3.312, 24.056], [5.258, -0.328, 23.701], [7.785, 2.951, 23.04], [5.87, -0.083, 20.008], [-0.095, 6.195, 18.99], [8.751, 5.177, 19.788], [3.754, 4.156, 15.373], [9.151, 1.456, 22.918], [4.508, 2.312, 17.994], [-0.028, 0.007, 23.528], [2.072, 6.216, 20.447], [7.637, 2.003, 15.936], [6.594, -0.229, 22.075], [3.984, 5.723, 19.74], [5.061, 3.092, 20.169], [2.643, 7.005, 23.437], [1.454, -0.125, 22.008], [1.588, 8.288, 17.718], [1.06, 6.482, 22.23], [5.565, 8.426, 21.808], [8.778, 9.858, 18.884], [-0.192, 4.821, 21.494], [0.602, 8.451, 22.344], [5.604, 5.406, 18.556], [7.515, 6.218, 14.368], [1.684, 10.221, 10.881], [3.462, 1.628, 13.303], [2.628, 9.973, 13.502], [7.171, 6.436, 16.883], [9.947, 3.402, 19.335], [5.681, 9.349, 15.365], [6.144, 3.485, 16.427], [1.595, 3.888, 14.45], [5.335, 5.182, 14.053], [7.754, 1.918, 18.033], [6.484, 8.64, 17.403], [3.0, 6.781, 16.261], [4.385, 6.607, 12.38], [2.314, 5.842, 12.015], [5.646, 1.125, 15.472], [0.086, 1.47, 21.303], [1.987, 10.226, 16.819], [5.7, 2.976, 12.35], [3.394, 9.289, 15.523]]}, "notes_on_the_results": {"known_limit": "Where our DFT code holds a lanthanide's 4f shell in the core, it uses pslibrary's PAW files with an added f projector. That projector was set by agreement with VASP, so a repeat in VASP isn't wholly independent. "}, "run_times": ["melt and quench of 2 cells with the learned potential PET-MAD, 64 runs (164 atoms): 3,929 to 6,379 s each on 4 vCPUs (AMD EPYC).", "r²SCAN relaxation in our DFT code, 128 runs (164 atoms): 197 to 1,053 s each on 16 vCPUs (AMD EPYC, Intel Xeon).", "HSE06 single point in our DFT code, 4 runs (164 atoms): 778 to 956 s each on 16 vCPUs (AMD EPYC, Intel Xeon)."]}